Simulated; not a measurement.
{"material": "amorphous Ge₃₁Se₅₃Te₁₆", "family": "infrared chalcogenide glasses", "design": {"base": "Se", "second": "Te", "second_percent": 16, "third": "Ge", "third_percent": 31, "fourth": null, "fourth_percent": 0}, "nominal_atomic_percent": {"Ge": 31.0, "Se": 53.0, "Te": 16.0}, "method": "One cell of this glass, which learned potentials quenched from the melt and DFT then relaxed. One cell's values scatter about the glass's. The melts were cooled under a load, which was chosen to bring six trial glasses near their measured densities. So fast a quench leaves more disorder than a real glass has, and the composition may really crystallise or unmix. VASP then calculated the cells in r²SCAN+rVV10 at one k-point, without spin. A cell counts as relaxed if no force is over 0.15 eV/Å. A learned potential proposes how the ions follow a strain or a field, and directions in which it slides are pinned. That can leave one cell's modulus a fifth too high. The moduli are Voigt's averages, an upper bound. Neighbours are counted within 0.4 Å of the sum of their covalent radii but not across four-membered rings, and their means are over the atoms. The mean bond length averages each kind of bond's median. The formation energy is from the elements' crystals and molecules, whose runs had their own cutoff and k-meshes, with no correction. The electrons' responses are plain r²SCAN's. The spectrum is of independent electrons on a finer mesh, with the empty bands raised by HSE06's shift. Tauc's line is fitted where α is 100,000 to 400,000 per cm. The index is at 1550 nm, from that spectrum alone. The index leaves out the defects' absorption, below the Tauc gap or under 0.25 eV in r²SCAN. A nearly gapless cell's index can be a fifth from the others'.", "check_against_measurements": {"summary": "Against measurements on chalcogenide films and glasses, this method's mean error, and its root-mean-square error in a change, were: density 3% low and 4% (32 cases, and 1 with no value); Young's modulus 14% low and 20% (32 cases); index 7% high and 11% (18 cases); dielectric constant κ 4% high and 24% (8 cases, and 2 with no value); Tauc gap 22% low and 29% (27 cases). Over amorphous materials of all sorts, they were 1% high and 2% for 50 bond lengths, and 1% high and 13% for 53 coordination numbers. Between like materials the Tauc gap did no better than predicting no change. There were too few cases to judge dielectric constant κ. No formation energy or thermal conductivity was compared.", "properties": {"density": {"bar": "met", "least_change_taken_as_resolved": "10%"}, "Young's modulus": {"bar": "missed, with an error in a change of 20%, against a bar of 13% and 44% for predicting no change", "least_change_taken_as_resolved": "22%"}, "refractive index": {"bar": "missed, with an error in a change of 11%, against a bar of 3.5% and 22% for predicting no change", "least_change_taken_as_resolved": "13%"}, "mean bond length": {"bar": "missed, with an error in a change of 2.7% among films, against a bar of 2% and 22% for predicting no change", "least_change_taken_as_resolved": "4%"}, "mean coordination number": {"bar": "missed, with an error in a change of 13% (15% among films), against a bar of 10% and 69% for predicting no change", "least_change_taken_as_resolved": "17%"}}, "failed": {"Tauc gap, between like materials": "an error in a change of 29%, against a bar of 9% and 24% for predicting no change"}}, "atoms_in_the_cell": {"Ge": 31, "Se": 53, "Te": 16}, "density_g_per_cm3": 4.544, "youngs_modulus_gpa": 18.761, "mean_coordination": 2.68, "mean_bond_length_angstrom": 2.452, "formation_energy_ev_per_atom": -0.133, "static_dielectric_constant": 17.988, "refractive_index": 3.003, "tauc_gap_ev": 0.936, "bulk_modulus_gpa": 16.409, "shear_modulus_gpa": 7.164, "electronic_dielectric_constant": 8.616, "hse06_gap_between_levels_at_gamma_ev": 0.878, "failures": [], "structure_from_the_learned_potential": {"cubic_cell_side_angstrom": 14.508, "positions_angstrom": {"Ge": [[10.254, 11.981, 12.828], [8.97, 8.464, 14.297], [10.785, 7.898, 6.393], [5.532, 5.669, 7.806], [9.951, 3.48, 3.968], [6.979, 13.945, 8.684], [9.085, 1.734, 7.145], [5.85, 14.4, 2.458], [1.214, 6.803, 0.459], [1.547, 14.458, 11.198], [4.239, 11.189, 3.144], [1.163, 3.176, 12.769], [11.252, 10.797, 5.8], [8.056, 13.33, 5.459], [3.538, 3.452, 9.847], [13.654, 13.086, 12.494], [9.347, 7.082, 3.174], [12.977, 12.486, 6.317], [2.348, 4.982, 6.627], [12.875, 5.203, 11.252], [4.914, 11.513, 10.382], [5.693, 8.516, 10.026], [2.939, 7.864, 3.827], [8.618, 5.941, 0.06], [9.522, 0.544, 10.833], [2.457, 0.083, 1.91], [3.777, 6.323, 12.579], [13.647, 5.935, 8.007], [14.054, 12.276, 9.153], [9.862, 3.876, 12.746], [6.795, 11.088, 12.998]], "Se": [[4.646, 12.073, 12.684], [6.712, 9.264, 14.456], [1.437, 13.16, 13.247], [14.324, 10.802, 7.347], [2.302, 12.164, 2.08], [10.656, 4.742, 0.302], [10.264, 9.56, 12.572], [12.581, 13.872, 8.192], [7.185, 0.237, 10.91], [4.781, 13.088, 8.641], [7.553, 4.4, 13.089], [10.225, 2.108, 9.189], [7.398, 6.21, 2.11], [3.631, 9.633, 9.706], [10.38, 1.557, 12.81], [4.829, 0.273, 4.574], [0.129, 7.769, 9.024], [8.005, 3.115, 2.569], [4.148, 11.103, 5.521], [0.889, 7.382, 2.746], [5.89, 6.929, 11.726], [13.849, 7.407, 11.376], [9.057, 3.925, 6.21], [10.507, 5.335, 11.001], [12.287, 8.848, 4.826], [6.776, 1.247, 7.186], [13.43, 4.126, 13.262], [13.8, 4.013, 9.415], [11.316, 5.94, 7.594], [11.106, 5.509, 3.45], [5.808, 4.026, 9.536], [8.427, 12.366, 7.762], [6.89, 7.615, 8.18], [9.385, 11.331, 4.365], [13.777, 0.68, 11.299], [4.542, 4.786, 14.228], [8.264, 12.754, 13.845], [10.527, 12.873, 10.626], [4.43, 0.629, 0.689], [7.174, 10.477, 10.568], [2.219, 5.16, 11.086], [2.543, 2.871, 7.721], [8.633, 7.711, 5.34], [6.267, 12.05, 2.306], [3.368, 6.652, 7.929], [10.204, 8.822, 1.802], [10.188, 0.19, 5.727], [1.768, 13.108, 9.288], [0.156, 5.465, 5.909], [4.477, 8.927, 2.382], [2.644, 8.139, 13.57], [11.88, 13.234, 14.106], [10.487, 9.777, 7.815]], "Te": [[11.922, 1.707, 4.013], [2.138, 9.571, 5.614], [3.633, 5.222, 4.291], [2.653, 1.564, 4.037], [3.739, 1.365, 11.41], [13.941, 9.957, 0.122], [6.154, 4.627, 5.443], [14.227, 2.965, 2.643], [0.294, 1.003, 0.709], [8.299, 0.627, 2.031], [13.462, 10.847, 11.228], [13.547, 11.628, 2.72], [14.247, 13.787, 4.566], [10.92, 12.368, 2.414], [13.236, 7.32, 14.356], [2.193, 4.294, 0.606]]}}, "structure_relaxed_by_dft": {"cubic_cell_side_angstrom": 14.579, "positions_angstrom": {"Ge": [[10.231, 12.294, 13.108], [8.913, 8.777, 14.473], [10.852, 7.907, 6.378], [5.468, 5.497, 7.712], [9.956, 3.554, 4.063], [7.064, 14.062, 8.737], [9.132, 1.843, 7.239], [5.852, 14.377, 2.795], [1.213, 6.812, 0.365], [1.645, 14.388, 11.402], [4.26, 11.127, 3.337], [1.145, 3.24, 12.636], [11.36, 10.856, 5.896], [8.228, 13.47, 5.528], [3.486, 3.423, 9.888], [13.767, 13.081, 12.734], [9.393, 7.112, 3.166], [13.063, 12.55, 6.444], [2.275, 4.853, 6.61], [12.94, 5.245, 11.26], [5.061, 11.494, 10.231], [5.559, 8.534, 9.697], [2.95, 7.754, 3.773], [8.671, 6.249, 14.554], [9.565, 0.634, 10.931], [2.514, 14.543, 2.061], [3.784, 6.336, 12.489], [13.678, 5.899, 7.991], [14.18, 12.356, 9.302], [9.859, 4.065, 12.76], [7.201, 11.318, 12.78]], "Se": [[4.831, 12.145, 12.471], [6.734, 9.615, 14.537], [1.512, 13.022, 13.407], [14.508, 10.925, 7.441], [2.33, 12.129, 2.272], [10.657, 4.926, 0.231], [10.301, 9.857, 12.809], [12.729, 13.969, 8.308], [7.236, 0.259, 10.977], [4.903, 13.156, 8.528], [7.597, 4.77, 12.995], [10.265, 2.214, 9.285], [7.463, 6.258, 2.079], [3.547, 9.77, 9.48], [10.342, 1.748, 12.898], [4.633, 0.021, 4.828], [0.123, 7.737, 8.96], [8.05, 3.187, 2.584], [4.037, 10.839, 5.703], [0.881, 7.256, 2.677], [5.768, 7.3, 11.704], [13.94, 7.439, 11.328], [8.946, 4.03, 6.293], [10.59, 5.504, 11.031], [12.382, 8.916, 4.865], [6.849, 1.292, 7.211], [13.506, 4.177, 13.282], [13.788, 3.989, 9.421], [11.37, 5.88, 7.494], [11.151, 5.537, 3.454], [5.743, 4.043, 9.608], [8.751, 12.688, 7.885], [6.782, 7.431, 7.995], [9.524, 11.448, 4.459], [13.962, 0.584, 11.481], [4.572, 4.753, 14.085], [8.387, 13.103, 14.236], [10.626, 13.061, 10.86], [4.546, 0.508, 0.935], [7.133, 10.272, 9.957], [2.143, 5.184, 11.046], [2.477, 2.772, 7.778], [8.688, 7.686, 5.346], [6.341, 12.035, 2.644], [3.326, 6.534, 7.845], [10.275, 8.894, 1.88], [10.365, 0.315, 5.863], [1.846, 13.136, 9.426], [0.103, 5.377, 5.89], [4.564, 8.893, 2.445], [2.67, 8.11, 13.595], [11.974, 13.485, 14.308], [10.535, 9.744, 7.85]], "Te": [[11.988, 1.784, 4.129], [1.988, 9.374, 5.557], [3.533, 5.046, 4.244], [2.583, 1.476, 4.185], [3.757, 1.362, 11.5], [14.043, 10.019, 0.213], [6.089, 4.445, 5.355], [14.473, 2.868, 2.647], [0.446, 0.902, 0.741], [8.291, 0.636, 2.398], [13.483, 10.913, 11.349], [13.561, 11.656, 2.752], [14.112, 13.927, 4.605], [10.946, 12.406, 2.307], [13.311, 7.391, 14.335], [2.217, 4.283, 0.425]]}}, "run_times": ["melt and quench on a learned NEP in LAMMPS, and an anneal on PET-MAD-S 1.6, 6 runs (100 atoms): 915 to 983 s each on 4 vCPUs (AMD EPYC).", "r²SCAN+rVV10 relaxation in VASP, 6 runs (100 atoms): 454 to 2,380 s each on 16 vCPUs (AMD EPYC).", "r²SCAN response to a field in VASP, 4 runs (100 atoms): 1,493 to 2,316 s each on 16 vCPUs (AMD EPYC, Intel Xeon).", "r²SCAN+rVV10 force constants in VASP, 4 runs (100 atoms): 477 to 896 s each on 16 vCPUs (AMD EPYC, Intel Xeon).", "r²SCAN+rVV10 elastic constants in VASP, 6 runs (100 atoms): 663 to 1,082 s each on 16 vCPUs (AMD EPYC, Intel Xeon).", "HSE06 levels in VASP, 4 runs (100 atoms): 159 to 297 s each on 16 vCPUs (AMD EPYC, Intel Xeon).", "r²SCAN optical spectrum in VASP, 4 runs (100 atoms): 488 to 736 s each on 16 vCPUs (AMD EPYC, Intel Xeon)."]}